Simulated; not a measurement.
{"formula": "NdNiO3", "space_group": "Pnma", "property": "magnetic ground state among collinear orders", "method": {"name": "r²SCAN+U (U = 2.4 eV on Ni)", "program": "our DFT code", "known_error": "On oxides and halides with a U in our tests, it told rightly whether a magnet has a net moment or is an antiferromagnet in 158 of 184, missed measured ordered moments by 0.3 μB on average, and gave an order to 10 of 11 that really have none. Its competing phases and elements may have used one too. Put on one zero, their energies agreed within 0.13 meV per atom in nine of ten, but about one magnetic run in fifty ended in another state."}, "notes": ["The moments are spins alone, and a site's is that within a sphere whose radius is about 0.4 of its atom's shortest bond.", "A label such as O1 counts that element's sites, in the structure's order.", "The polarisation is averaged over about 0.1 eV.", "Nd is calculated as trivalent, with its 4f electrons held in the core, so their moment and levels are left out. Its PAW file is pslibrary's, regenerated with an added f projector that was set by agreement with VASP."], "caution": "Some of these results are doubtful; see the notes after them.", "structure": {"cell": {"a": 5.407, "b": 7.635, "c": 5.4}, "sites": [["Nd", "4c", 0.0398, 0.25, 0.4915], ["Ni", "4a", 0, 0, 0], ["O", "4c", 0.4905, 0.25, 0.5727], ["O", "8d", 0.2167, 0.5395, 0.7178]], "relaxed_in": "r²SCAN+U (U = 2.4 eV on Ni)", "starting_structure": "a measured one from the Crystallography Open Database"}, "values": {"magnetic_order_without_4f_moments": "ferromagnetic", "kind_of_order_is_decided_in_this_method": true, "net_moment_without_4f_moments_μB_per_formula_unit": 1.0, "magnetisation_without_4f_moments_T": 0.21, "site_moments_without_4f_moments_μB": {"Ni": 1.18, "O1": -0.07, "O2": -0.08}, "spin_polarisation_at_fermi_level_percent_without_4f_moments": 100, "whole_band_gap_of_the_insulating_spin_eV": 2.74, "list_of_orders": [{"order": "parallel spins", "energy_meV_per_magnetic_atom": 0}, {"order": "spins opposed in 1/6 of the Ni–Ni pairs at 3.82 Å and 1/3 at 5.40 Å", "energy_meV_per_magnetic_atom": 35}, {"order": "spins opposed in 1/3 of the Ni–Ni pairs at 3.82 Å and half at 5.40 Å", "energy_meV_per_magnetic_atom": 84}, {"order": "spins opposed in 1/3 of the Ni–Ni pairs at 3.82 Å and 2/3 at 5.40 Å", "energy_meV_per_magnetic_atom": 111}, {"order": "spins opposed in all of the Ni–Ni pairs at 3.82 Å and none at 5.40 Å (0.7 μB on Ni)", "energy_meV_per_magnetic_atom": 381}]}, "ground_state": {"method": "r²SCAN+U", "program": "our DFT code", "energy_above_hull_meV_per_atom": 0}, "notes_on_the_results": {"notes": ["By their coarse meshes of k-points, the list's energies can be several meV off.", "The pairs that O bridges at over 140° are Ni–O–Ni at 3.82 Å (157°).", "This is the lowest state found from 17 collinear starts. The list's distances and energies, per Ni, are from rougher runs with fewer k-points, on the structure relaxed from parallel spins. With the two compared states relaxed and with the full k-points, the best other state lies 34 meV per Ni higher. The best other state turns over less often than the simplest orders do, as with two layers up and two down. Against parallel spins, one of the simplest lies at +101 meV per Ni with the full k-points, and any that had only a rougher run may lie lower. The list leaves out further states, from +131 up.", "The electrons with a U may settle in several states, and this is the lowest that a search found in this cell.", "It is a half-metal, with its gap in the minority spin.", "The crystal comes out as a metal with its U, which suits insulators: a U favours moments, and an order of charges or orbitals that would open a gap can be missed."]}}